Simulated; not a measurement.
{"material": "amorphous Si₈₆Y₁₄ oxynitride with 72% N", "nominal_atomic_percent": {"N": 42.24, "O": 16.43, "Si": 35.55, "Y": 5.79}, "how_its_cells_were_made": "The learned potential PET-MAD-S 1.6 cooled 6 melts of about 103 atoms (starting temperature 3500 to 4200 K) at 77 to 93 K/ps, with its pressure corrected to DFT's, to 45% of their starting temperature, and then to 300 K in a few ps. VASP, in r²SCAN+rVV10 without spin, then relaxed each glass's atoms and volume at 0 K. Springs kept the hot anions from pairing. So fast a quench leaves more disorder than a real glass has, and the composition may really crystallise or unmix.", "cell": "Number 3 of 6. One cell's values scatter about the glass's.", "atoms_in_the_cell": {"N": 44, "O": 17, "Si": 37, "Y": 6}, "structure": {"method": "A learned potential's quench, last relaxed in r²SCAN+rVV10 by our DFT code.", "cubic_cell_side_angstrom": 10.706, "positions_angstrom": {"N": [[2.53, 9.01, 2.45], [4.51, 6.2, 6.55], [7.05, 3.36, 6.4], [10.24, 1.26, 5.78], [6.46, 0.82, 7.72], [10.26, 6.3, 4.21], [10.41, 7.58, 10.59], [10.33, 4.14, 6.18], [0.52, 9.47, 8.8], [8.76, 7.43, 2.19], [5.19, 5.1, 2.22], [2.36, 3.88, 2.01], [0.36, 8.51, 6.1], [0.21, 1.43, 9.15], [6.71, 3.89, 0.41], [8.91, 7.8, 8.08], [4.89, 8.04, 1.05], [7.58, 0.9, 5.11], [3.81, 4.26, 10.52], [9.46, 9.56, 4.06], [2.49, 8.3, 10.39], [3.53, 0.49, 1.09], [8.31, 0.92, 2.46], [5.31, 1.77, 10.21], [5.52, 10.1, 9.93], [7.92, 5.03, 2.8], [2.98, 9.87, 5.15], [2.68, 6.27, 1.57], [6.29, 8.43, 6.86], [1.7, 5.62, 6.08], [4.91, 7.69, 8.96], [2.8, 8.25, 7.35], [6.97, 5.9, 7.98], [4.18, 7.35, 4.01], [8.87, 5.58, 10.08], [0.87, 3.44, 4.13], [6.27, 2.75, 3.27], [2.77, 6.08, 8.58], [4.95, 1.64, 5.57], [3.39, 2.02, 3.77], [7.4, 7.83, 10.35], [4.8, 10.22, 3.62], [8.91, 9.92, 6.86], [1.1, 5.0, 10.45]], "O": [[0.02, 5.82, 8.26], [1.29, 1.17, 2.44], [10.57, 5.26, 1.91], [3.0, 0.33, 9.07], [4.35, 4.42, 4.7], [8.04, 3.48, 8.82], [5.44, 3.81, 8.58], [0.93, 10.13, 0.64], [6.38, 6.13, 4.71], [7.02, 9.33, 2.49], [9.14, 9.65, 1.06], [8.92, 3.04, 4.22], [8.51, 7.56, 5.52], [8.06, 0.83, 9.88], [1.81, 3.78, 8.2], [1.72, 0.12, 7.02], [9.37, 3.15, 0.47]], "Si": [[8.89, 8.05, 0.66], [10.16, 8.87, 7.61], [2.89, 6.48, 6.92], [0.79, 4.74, 7.32], [6.52, 0.76, 9.4], [1.37, 5.16, 1.41], [2.47, 4.66, 9.46], [10.53, 5.95, 9.89], [0.86, 8.81, 10.33], [8.03, 6.75, 9.11], [3.93, 0.58, 4.59], [0.62, 5.04, 4.88], [10.32, 2.74, 5.1], [1.33, 0.36, 8.59], [6.83, 4.15, 7.87], [5.73, 8.39, 10.34], [1.97, 2.62, 3.05], [9.33, 5.95, 2.65], [7.79, 1.91, 3.72], [9.96, 8.0, 4.82], [5.66, 6.98, 7.53], [6.59, 4.18, 2.15], [9.13, 0.07, 5.35], [8.52, 9.92, 2.63], [2.14, 10.56, 1.73], [1.87, 9.35, 6.34], [3.18, 7.66, 9.0], [3.2, 7.88, 1.26], [3.68, 8.92, 3.81], [4.78, 6.03, 4.86], [8.28, 4.0, 10.42], [4.77, 2.91, 4.34], [5.29, 3.48, 10.16], [4.1, 0.52, 10.28], [6.52, 1.69, 6.27], [7.93, 8.48, 6.8], [3.73, 4.88, 1.5]], "Y": [[9.89, 1.12, 0.54], [5.79, 0.36, 1.93], [6.35, 7.18, 2.65], [9.15, 1.58, 7.95], [8.11, 5.04, 5.19], [4.78, 9.94, 7.41]]}}, "density": {"method": "The volume that VASP's r²SCAN+rVV10 gave after the learned potential's quench.", "known_error": "It was 4% from the measured density (root mean square) in 45 oxide glasses and dense films.", "g_per_cm3": 3.33}, "thermal_conductivity": {"method": "Calculated by the harmonic theory of Allen and Feldman, in r²SCAN+rVV10 without spin, by our plane-wave PAW DFT code. That relaxed the cell's atoms again at its volume, to 0.003 eV/Å, and found its force constants by perturbation theory, at 500 eV and Γ. They were interpolated to 4×4×4 wavevectors, with the long-ranged forces of the Born charges. A mode's diffusivity sums its couplings to the others by the heat flux, and we gave that sum's delta function a Gaussian's standard deviation of 1.6 meV, which is four spacings of the lower half of the modes. The modes have Bose–Einstein statistics, and the structure is frozen at every temperature. Anharmonicity, the long free paths of sound waves, any electrons' heat and a film's interfaces are left out.", "known_error": "It usually reads low, and it failed its check on films. For about 55 bulk oxide glasses at room temperature, it gave a median 0.8 of the measured value, and 0.65 to 1.1 for eight in ten. About a quarter of those were measured as diffusivities, which we multiplied by our own heat capacities. For 19 oxide and nitride films the median was 0.8 too, but that range was 0.5 to 1.6, and it predicted the changes between one laboratory's films no better than assuming none. In–Zn and In–Ga–Zn oxides read 0.45 to 0.75, and no oxide of Hf or Zr could be checked. Other temperatures are nearly unchecked, and the cold values can be much lower still, as Si₃N₄'s was at 100 K.", "cautions": ["Some of these results are doubtful; see the notes after them."], "at_300_k_w_per_m_k": 1.16, "along_x_y_and_z_at_300_k_w_per_m_k": [1.19, 1.17, 1.12], "by_temperature_w_per_m_k": {"100 K": 0.429, "150 K": 0.689, "200 K": 0.892, "250 K": 1.04, "300 K": 1.16, "400 K": 1.32, "500 K": 1.41, "600 K": 1.47}, "notes_on_the_results": {"cautions": ["In this cell, halving or doubling the Gaussian changes the value at 100 K by 10%."]}}, "dielectric_response": {"method": "Perturbation theory in r²SCAN+rVV10 by our DFT code, on a shifted 2×2×2 mesh, with the ions' part from the harmonic modes at Γ. One soft mode can dominate that part in a cell.", "known_error": "These weren't themselves checked against measurements. In 356 oxide cells both constants were a median 2% above those of a method in VASP, whose static constant erred by about 25% against measured oxides. That one was 1.6 to 1.8 times too high for five of nine films with much La or Zr, and only 0.4 to 0.6 of the four highest measured constants, those of Nb₂O₅, SrTa₂O₆, LaLuO₃ and a bismuth borate.", "electronic_dielectric_constant": 3.85, "static_dielectric_constant": 9.46, "mean_born_charges_e": {"N": -2.43, "O": -2.08, "Si": 3.25, "Y": 3.71}}, "run_times": ["r²SCAN+rVV10 relaxation, perturbation theory with a field and Allen–Feldman sums in our DFT code (104 atoms): 422 s on 16 vCPUs (AMD EPYC)."]}